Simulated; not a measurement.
{"formula": "Ca2Pd3Ge2", "space_group": "C2/m", "property": "Bader charges", "method": {"name": "r²SCAN, with Bader's analysis of the density", "program": "our DFT code", "known_error": "In our tests on over 100 crystals, our DFT code's and VASP's mean charges of an element differed by 0.01 e in the median, and by about 0.3 e at most, in perchlorates, where our DFT code's match a calculation with all the electrons."}, "notes": ["Sites are numbered by element in the order of the structure's list, and are given only where an element's atoms differ by 0.05 e or more.", "A Bader charge is not an oxidation state: in a salt it's usually smaller, and in an alloy it also counts how the atoms share the space.", "Our own script averages the atoms' charges, and gives any maximum of the density on a bond between two like atoms of a non-metal or metalloid to those atoms.", "Electrons between the atoms, as in an electride, count as an atom's unless the density has a maximum there."], "structure": {"cell": {"a": 10.741, "b": 3.922, "c": 7.097, "beta": 113.45}, "sites": [["Ca", "4i", 0.3745, 0, 0.2345], ["Pd", "2a", 0, 0, 0], ["Pd", "4i", 0.1399, 0, 0.4287], ["Ge", "4i", 0.3465, 0, 0.7775]], "relaxed_in": "r²SCAN", "starting_structure": "a calculated one from the Alexandria database"}, "values": {"mean_charges_e": {"Ca": 1.4, "Pd": -0.7, "Ge": -0.34}, "charges_of_unlike_sites_e": {"Pd1": -0.65, "Pd2": -0.73}, "mean_basin_volumes_Å3": {"Ca": 13.9, "Pd": 22.5, "Ge": 20.9}}, "ground_state": {"method": "r²SCAN", "program": "our DFT code", "energy_above_hull_meV_per_atom": 63, "magnetic_order": "none"}, "run_times": {"this_property": ["Our DFT code, r²SCAN single point with Bader charges (7 atoms, 756 k-points): 14 s on 16 vCPUs (AMD EPYC)."]}}